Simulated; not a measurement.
{"formula": "InAlAs2", "space_group": "P-4m2", "property": "point defect", "of": {"defect": "In on Al's site"}, "method": {"name": "r²SCAN+rVV10 supercell at one k-point, searched from several starting structures in PBEsol, corrected for its size, and set against HSE06's band edges", "program": "VASP 6.6.1, with our DFT code for the band edges and the permittivity, and pydefect 0.10.1 for the correction", "known_error": "This sort of defect wasn't checked systematically, but donors' levels deeper than 0.1 eV were 0.4 eV from measured ones on average, and anion vacancies' 0.6 eV; formation energies were 0.5 eV off for Schottky and Frenkel pairs, nearly all in halides, and a like calculation of neutral oxygen vacancies was 0.8 eV off."}, "notes": ["Charges from +2 to −2 were calculated, in a supercell of 48 atoms whose images lie 11.0 Å apart. There, at one mean-value k-point, away from Γ, VASP relaxed 16 defect structures with PBEsol, and then, with r²SCAN+rVV10, the best at each charge that the defect held. A relaxation stops, often at its first step in the second functional, once it is predicted to gain under 4 meV more in the first or 8 meV in the second, and that gain is counted. One that runs out of steps may have up to 50 meV left. The size correction (after Kumagai and Oba) uses a static permittivity of 12.1 to 12.3 by axis.", "The remaining notes are on the crystal's structure and ground state.", "The gap in r²SCAN+rVV10 is typically 20 to 30% too narrow, by our tests."], "caution": "Some of these results are doubtful; see the notes after them.", "values": {"host_band_gap_eV": 1.53, "stable_charges": [0], "transition_levels": [], "formation_energy_with_fermi_level_at_valence_band_top_eV": {"+1": 0.45, "0": -0.01}, "formation_energy_with_fermi_level_in_mid_gap_eV": -0.01, "growth_for_these_energies": {"favours_the_defect": "most", "chemical_potentials_from_elements_at_0_K_eV": {"In": 0.0, "Al": -0.49}, "in_equilibrium_with": ["the phases into which the crystal would decompose, in its place", "solid AlAs from the Materials Project", "solid InAs from the Materials Project"]}}, "structure": {"cell": {"a": 4.144, "c": 5.875}, "sites": [["In", "1a", 0, 0, 0], ["Al", "1c", 0.5, 0.5, 0.5], ["As", "2g", 0, 0.5, 0.2714]], "relaxed_in": "r²SCAN+rVV10", "starting_structure": "a calculated one, made by putting other elements into a structure from the Materials Project or the Crystallography Open Database and relaxing it with the learned potential PET-OMat"}, "ground_state": {"method": "r²SCAN+rVV10", "program": "our DFT code", "energy_above_hull_meV_per_atom": 12, "magnetic_order": "none"}, "notes_on_the_results": {"notes": ["Aligned by the mean electrostatic potential, HSE06's valence-band top lies 0.19 eV below r²SCAN+rVV10's, and its conduction-band bottom 0.11 eV above r²SCAN+rVV10's, whose gap is 1.24 eV with the supercell's settings. Unless it is said below, a deep level stays put while those edges move, so its depth changes by that edge's shift.", "The defect is neutral at every Fermi level, with no level in the gap. No positive state was found to be stable in the gap (though the crossing (+1/0) lies only 0.46 eV inside the valence band).", "At a charge of 0, it has 4 As at 2.62 Å, where Al had 4 As at 2.47 Å.", "These energies put the crystal 12 meV per atom above its competing phases of other formulas, which is within the functional's error, so it is taken as level with them, which narrows the chemical potentials' range or fixes them.", "With the Fermi level at the valence-band top, the formation energy is 2.34 eV at a charge of +2. By these runs that charge is never stable, and in a larger cell the defect may not keep it.", "At a charge of +1, where it isn't stable, the last carriers may be the band's own, which only so small a cell holds near the defect. An electron that might trap itself beside it wasn't sought. Only the nearest neighbours are listed, so longer bonds may be left out.", "The remaining notes are on the crystal's structure and ground state.", "Another structure of this formula, one from Alexandria in space group I-42d, lies 12 meV per atom below the crystal."]}, "run_times": {"this_property": ["Our DFT code, r²SCAN single point, 2 runs (4 atoms): 4 s (96 k-points) and 5 s (392 k-points) on 4 vCPUs (AMD EPYC).", "Our DFT code, r²SCAN single point with band energies, 3 runs (4 atoms): from 3 s (96 k-points, bands at 14 k-points) to 5 s (96 k-points, bands at 78 k-points) on 4 vCPUs (AMD EPYC), summing to 12 s.", "Our DFT code, HSE06 single point with band energies (4 atoms, 245 k-points, bands at 4 k-points): 38 s on 16 vCPUs (AMD EPYC).", "Our DFT code, r²SCAN DFPT Γ-point phonons, permittivity and Born charges with their ground state (4 atoms, 216 k-points, 1,000-point k-mesh for the density and further k-points of its own for the field's response): 79 s on 4 vCPUs (Intel Xeon 6975P-C).", "pydefect, finite-size charge corrections, 15 runs: 2 to 4 s each on 4 vCPUs (AMD EPYC), summing to 42 s.", "Its runs, timed or not, include those on the perfect crystal, and any on an element, but not those behind its hull of competing phases."]}}